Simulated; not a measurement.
{"formula": "GeSb2Te4", "space_group": "R3m", "property": "spontaneous polarisation and its reversal", "method": {"name": "r²SCAN+rVV10, with a search for a non-polar structure from which the Berry phase could be followed, at 0 K", "program": "The DFT code, with our own scripts for that search", "known_error": "The error of these figures isn't known, since our tests against measurement counted no such run."}, "notes": ["Of two far references that were found, DFT was given only the one that a learned potential, PET-OMat, chose after relaxing each itself. No value here is the potential's.", "The search can miss a real ferroelectric, as in our tests it did NaNO₂, which reverses by turning its groups.", "The values leave out spin–orbit coupling.", "The remaining notes are on the crystal's structure and ground state.", "Without spin–orbit coupling, a narrow gap in r²SCAN+rVV10 of a compound of Sb, Te, Hg or Tl can be too wide as well as too narrow.", "With spin–orbit coupling a gap in r²SCAN+rVV10 is usually too narrow, so it needn't be nearer the real one than the gap without."], "caution": "Some of these results are doubtful; see the notes after them.", "values": {"spontaneous_polarisation_μC_per_cm2": null, "switching_barrier_upper_bound_meV_per_atom": null, "polar_well_depth_upper_bound_meV_per_atom": null, "ideal_switching_field_upper_bound_MV_per_cm": null}, "structure": {"cell": {"a": 4.223, "c": 42.779}, "sites": [["Ge", "3a", 0, 0, 0], ["Sb", "3a", 0, 0, 0.2422], ["Sb", "3a", 0, 0, 0.4816], ["Te", "3a", 0, 0, 0.1081], ["Te", "3a", 0, 0, 0.3663], ["Te", "3a", 0, 0, 0.6164], ["Te", "3a", 0, 0, 0.8624]], "relaxed_in": "r²SCAN+rVV10", "starting_structure": "a calculated one from the Materials Project"}, "ground_state": {"method": "r²SCAN+rVV10", "program": "dft", "energy_above_hull_meV_per_atom": 17, "magnetic_order": "none"}, "notes_on_the_results": {"notes": ["This run failed a check, so its figures are only in these notes, as calculated, and aren't given as values. The non-polar structure that was found is so distant that, without a firm path to it, it says little of the polar well.", "No polarisation or barrier is given. The reference is a non-polar structure halfway to the reversed crystal, but it has no gap, or one under 0.15 eV, in r²SCAN+rVV10 (whose gaps are usually too narrow). Each atom is taken straight to a nearby place of its kind in the reversed copy, so routes on which a group turns far, and most on which layers slide, aren't tried.", "Relaxed with its symmetry held, the reference has space group C2/m, and came out 211 meV per atom above the crystal.", "With its own axes and origin, it has a = 6.283 Å, b = 5.329 Å, c = 13.022 Å and beta = 103.15°, with Ge at 2a (0, 0, 0), Sb at 4i (0.1756, 0, 0.6522), Te at 2b (0, 0.5, 0), Te at 2d (0, 0.5, 0.5) and Te at 4i (0.172, 0, 0.2311).", "The search found only far references, which take a large shear, or a shift of over 1.2 Å for some atom or 0.56 Å as a root mean square. A real crystal may well not switch by so long a route.", "The remaining notes are on the crystal's structure and ground state.", "The crystal's relaxation moved far from the starting structure.", "Another structure of this formula, one from Alexandria in space group R-3m, lies 9 meV per atom below the crystal."]}, "run_times": {"this_property": ["The learned potential PET-OMat, screening of polarisation-switching paths (7 atoms, 2 paths): 14 s on 4 vCPUs (AMD EPYC).", "r²SCAN+rVV10 relaxation, 3 runs (7 atoms): from 16 s (192 k-points, 9 steps) to 21 s (484 k-points, 6 steps) on 16 vCPUs (AMD EPYC), summing to 56 s.", "r²SCAN+rVV10 single point (7 atoms, 484 k-points): 8 s on 16 vCPUs (AMD EPYC).", "Together these used 18 vCPU-minutes."]}}